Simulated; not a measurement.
{"fragment": "CH2CHCHCH", "formula": "C4H5", "face": "Ni₂Al₃(10-11)", "about": "Part of a network of reactions for the thermal atomic layer deposition of Ni2Al3 on itself. The slab was cut from the crystal at rev-vdW-DF2's lattice (a = 4.023, c = 4.895 Å), and is 8.5 Å thick, with its lowest 56% of atoms held and Al outermost. In rev-vdW-DF2 it had the lowest surface energy of 27 endings of 9 low-index faces that aren't polar, each in its smallest cell, at chemical potentials midway between those of the film's equilibria with its two neighbouring solids. In rev-vdW-DF2's tests of this slab with Cl, CO and an adatom, a finer k-mesh than the energies' moved an energy of adsorption by up to 0.01 eV (0.9%), a wider cell (where the site was the same) by 0.01 eV (0.9%), and more held layers by 0.04 eV (2.9%), where the percentages are of those energies' mean size.", "method": "Plane-wave PAW DFT. rev-vdW-DF2 made the structures and vibrations, from starts that learned potentials proposed, and r²SCAN+rVV10, optB88-vdW and RPBE are single points on those structures. optB88-vdW is close kin to rev-vdW-DF2, so their agreement shows little, and RPBE has no dispersion, so it binds large fragments too weakly. A star marks what is adsorbed. Each fragment is alone in its cell on a clean face, where a film that grows is crowded and rough. Energies are electronic, with no zero-point energy unless they say so. The slab is Al60Ni30, with its lowest 50 atoms held, in a cell of 1.21 nm² by 25 Å, with a dipole correction. Its k-mesh is 2×2 shifted for structures and 3×3 for energies, which are extrapolated from a Gaussian smearing of 0.2 eV. Each energy had a search for lower electronic states. rev-vdW-DF2's also tested for a magnet, and the other methods have spin only where it found one. Free molecules and solids were relaxed in rev-vdW-DF2 too, in cells and meshes of their own, and each method has one cutoff for them and the slab. Atoms count as bonded within 1.22 times the sum of their covalent radii plus 0.1 Å, and hollows of different stacking aren't told apart. Wavenumbers are with the slab held still, so by the reduced mass the stretch of a bond to one of its atoms is too low, by up to about half where that atom is much the lighter.", "search": "The learned potential PET-MAD relaxed 112 starts, which were made by docking it at random sites. It then tried 64 changes to the lowest. Another learned potential relaxed 144 more starts. DFT relaxed 5 of the proposed structures.", "known_errors": ["Against 9 binding energies of H, O and small molecules on Ru, Rh and Ir, derived from measurements, the mean absolute error was 0.33 eV (29% of the mean size) in rev-vdW-DF2, 0.49 (43%) in r²SCAN+rVV10, 0.33 (29%) in optB88-vdW and 0.29 (25%) in RPBE. In rev-vdW-DF2, all of them were too strong. RPBE's error is mostly that of NH₃ and two alkanes, which it binds too weakly or not at all. In rev-vdW-DF2, 7 differences between them of over 0.2 eV (0.61 on average) were 25% off, and 100% had the right sign. So rev-vdW-DF2 missed our pass mark (0.2 eV and 25%, with differences under 50% off and 85% right in sign). Trends between faces are barely tested. No measured case had a halogen, a precursor or a large ligand, or was on Mo or a compound.", "A random 75 early fragments were searched again, about three times as hard and from another seed. In rev-vdW-DF2 that found a state over 0.1 eV lower (3% of a mean formation energy) in 6 of them, by at most 0.8 eV. The larger ones among them had had about 50 to 65 starts on PET-MAD, where later ones have 112."], "formation_energy_eV": {"reaction": "4 CH4(g) → CH2CHCHCH* + 5.5 H2(g)", "rev-vdW-DF2": 3.08, "r²SCAN+rVV10": 3.52, "optB88-vdW": 2.96, "RPBE": 4.27, "range": "1.31 eV, 38% of their mean size (0.56 eV without RPBE)", "signs": "agree"}, "in_rev-vdW-DF2": {"bonded": "C to 2 Al; C to 1 Al (×2)", "bonds_to_the_slab_Å": {"C1–Al(s)": [2.06, 2.15], "C5–Al(s)": [2.15], "C7–Al(s)": [2.02]}, "own_bonds_Å": {"C1–H2": 1.1, "C1–C3": 1.41, "C3–H4": 1.1, "C3–C5": 1.44, "C5–H6": 1.1, "C5–C7": 1.53, "C7–H8": 1.1, "C7–H9": 1.1}, "bader_charge_e": -2.24, "bader_charges_e": {"C1": -1.06, "H2": 0.0, "C3": -0.09, "H4": 0.01, "C5": -0.47, "H6": 0.0, "C7": -0.61, "H8": -0.01, "H9": -0.03}, "work_function_eV": {"clean": 3.87, "with_it": 3.87}, "largest_move_of_a_slab_atom_Å": 0.4, "poses_and_their_eV_above_it_on_the_structures_mesh": [["C to 2 Al; C to 1 Al (×2)", 0.0], ["C to 2 Al; C to 1 Al (×3)", 0.05], ["C to 2 Al (×2); C to 1 Al (×2)", 0.2], ["C to 2 Al; C to 1 Al (×2)", 0.21], ["C to 2 Al; C to 1 Al (×3)", 0.42]], "structure_Å": "C1 0.00 0.00 1.73; H2 0.99 0.06 2.21; C3 -0.83 -0.98 2.31; H4 -0.33 -1.72 2.97; C5 -2.25 -1.16 2.16; H6 -2.64 -1.91 2.86; C7 -3.08 0.12 2.05; H8 -2.69 0.89 2.73; H9 -4.12 -0.09 2.35; Al(s) -0.44 1.29 0.19; Al(s) 0.38 -1.23 0.00; Al(s) -2.44 -2.06 0.22; Al(s) -3.12 0.75 0.13"}, "run_times": ["a search for a fragment's poses with the learned potential PET-MAD (99 atoms): 726 s on 16 vCPUs (Intel Xeon).", "relaxations with a learned potential, and not DFT (99 atoms): 23 s on one shared H100.", "rev-vdW-DF2 relaxation of a slab, 6 runs (90 to 99 atoms): 31 to 328 s each on 16 vCPUs (AMD EPYC, Intel Xeon).", "rev-vdW-DF2 single point on a slab, with a search for lower electronic states, 4 runs (90 to 99 atoms): 43 to 829 s each on 16 vCPUs (Intel Xeon).", "r²SCAN+rVV10 single point on a slab, with a search for lower electronic states, 2 runs (90 to 99 atoms): 135 to 198 s each on 16 vCPUs (AMD EPYC, Intel Xeon).", "optB88-vdW single point on a slab, with a search for lower electronic states, 2 runs (90 to 99 atoms): 32 to 98 s each on 16 vCPUs (AMD EPYC, Intel Xeon).", "RPBE single point on a slab, with a search for lower electronic states, 2 runs (90 to 99 atoms): 37 to 42 s each on 16 vCPUs (AMD EPYC).", "rev-vdW-DF2 force constants of an adsorbate by finite differences in the DFT code, 2 runs (99 atoms): 457 to 603 s each on 16 vCPUs (Intel Xeon)."]}